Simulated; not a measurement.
{"formula": "PbSeO4", "space_group": "P2_1/c", "property": "refractive index and optical absorption", "method": {"name": "r²SCAN by independent particles, moved to HSE06's gap, without excitons, local fields, phonons or spin–orbit coupling", "program": "dft", "known_error": "In our tests on 54 crystals with direct gaps over 1.2 eV, it missed the refractive index measured below the gap by 3% on average, while Abbe numbers were about a quarter too high, and absorption near the edge was often only half the measured."}, "notes": ["If p, d or f levels of Pb form a band edge, spin–orbit coupling mixes them, which can shrink the spread between polarisations.", "The onsets share the error of HSE06's gap. In our tests on 56 compounds of Tl, Pb or Bi, HSE06 without spin–orbit coupling missed the measured gap by 0.5 eV on average, and was usually too wide.", "Coordinates of k are in the reciprocal axes of the conventional cell.", "The remaining notes are on the crystal's structure and ground state.", "The gap in r²SCAN is typically 20 to 30% too narrow, by our tests.", "With spin–orbit coupling a gap in r²SCAN is usually too narrow, so it needn't be nearer the real one than the gap without."], "caution": "Some of these results are doubtful; see the notes after them.", "structure": {"cell": {"a": 6.972, "b": 7.429, "c": 8.79, "beta": 127.31}, "sites": [["Pb", "4e", 0.1887, 0.1474, 0.285], ["Se", "4e", 0.3147, 0.6639, 0.1957], ["O", "4e", 0.136, 0.6582, 0.6193], ["O", "4e", 0.1883, 0.5039, 0.2359], ["O", "4e", 0.3462, 0.609, 0.0285], ["O", "4e", 0.4063, 0.207, 0.1178]], "relaxed_in": "r²SCAN", "starting_structure": "a measured one from the Crystallography Open Database"}, "values": {"refractive_index_at_long_wavelengths": 1.95, "electronic_permittivity": 3.81, "refractive_index_at_589_nm": 1.99, "refractive_index_at_589_nm_by_polarisation": {"nearly perpendicular to the ab plane": 1.98, "along b": 1.99, "at 6° from a": 2.02}, "birefringence_at_long_wavelengths": 0.037, "birefringence_at_589_nm": 0.037, "abbe_number": 32, "onset_of_direct_absorption_at_1_per_μm_eV": 5.09, "onset_above_band_gap_eV": 0.08, "onset_of_direct_absorption_at_10_per_μm_eV": 5.32, "direct_absorption_at_589_nm_per_μm": 0, "efficiency_of_an_ideal_solar_cell_0.5_μm_thick_by_direct_absorption_percent": 0.0}, "measured": ["Measured: refractive index 1.96 (at 589 nm, least principal value).", "Measured: refractive index 1.98 (at 589 nm, greatest principal value)."], "ground_state": {"method": "r²SCAN", "program": "dft", "energy_above_hull_meV_per_atom": 0, "magnetic_order": "none"}, "notes_on_the_results": {"notes": ["Every transition is moved up by 0.93 eV, which makes the least direct gap 5.09 eV, as in HSE06. The band gap in HSE06 is 5.01 eV, and without phonons nothing is absorbed between the two.", "The transition across r²SCAN's least direct gap, at the zone-boundary point k = (0.5, 0.5, 0), is allowed: its Kane energy 2|p|²/m is 2.09 eV, as a mean over polarisations. Several states lie at each end, and the Kane energy is summed over those at one end.", "Some polarisation reaches 1 per μm at 5.09 eV, and at 5.23 eV all of them do, a spread of 0.14 eV. The first polarisation lies at 48° from a and the last at 14° from c, 87° apart.", "Up to 12 eV, the mean ε₂, smoothed, has peaks of 5.4 at 7.7 eV, 4.0 at 9.4 eV and 3.6 at 10.8 eV.", "Spin–orbit coupling, which is left out, narrows the least direct gap by 0.28 eV, and may move the onsets by as much."]}, "run_times": {"this_property": ["HSE06 single point with band energies (24 atoms, 20 k-points, bands at 6 k-points): 51 s on 16 vCPUs (Intel Xeon).", "r²SCAN single point with independent-particle optics, 2 runs (24 atoms, 48 k-points): 35 s (1 k-point for the optics, 43 empty bands) and 24 min (76 empty bands) on 4 vCPUs (AMD EPYC).", "Together these used 1.9 vCPU-hours."]}}